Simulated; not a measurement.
{"formula": "Na4Rh3TcS8", "space_group": "R-3m", "property": "magnetic ground state among collinear orders", "method": {"name": "r²SCAN", "program": "dft", "known_error": "On metals with no moment on V to Ni or in an f shell in our tests, it told rightly whether a magnet has a net moment or is an antiferromagnet in 4 of 7, gave moments to 7 of 18 that have no magnetic order, and made weak magnets' moments several times too large. Its competing phases and elements may have used any of our builds. Put on one zero, their energies agreed within 0.13 meV per atom in nine of ten, but about one magnetic run in fifty ended in another state."}, "notes": ["The moments are spins alone, and a site's is that within a sphere whose radius is about 0.4 of its atom's shortest bond.", "r²SCAN can give a metal moments that are too large, or that the real one lacks, and can choose the wrong order."], "caution": "Some of these results are doubtful; see the notes after them.", "values": {"magnetic_order": "antiferromagnetic", "kind_of_order_is_decided_in_this_method": false, "net_moment_μB_per_formula_unit": 0.0, "site_moments_μB": {"Tc": [1.49, -1.49]}, "list_of_orders": [{"order": "the ground state's order (spins opposed in none of the Tc–Tc pairs at 7.25 Å and all at 7.54 Å)", "energy_meV_per_magnetic_atom": -5.5}, {"order": "parallel spins", "energy_meV_per_magnetic_atom": 0}, {"order": "spins opposed in 1/3 of the Tc–Tc pairs at 7.25 Å and 5/6 at 7.54 Å", "energy_meV_per_magnetic_atom": 35}, {"order": "spins opposed in 2/3 of the Tc–Tc pairs at 7.25 Å and 2/3 at 7.54 Å", "energy_meV_per_magnetic_atom": 50}]}, "structure": {"cell": {"a": 7.245, "c": 18.811}, "sites": [["Na", "3a", 0, 0, 0], ["Na", "9e", 0.5, 0, 0], ["Rh", "9d", 0.5, 0, 0.5], ["Tc", "3b", 0, 0, 0.5], ["S", "6c", 0, 0, 0.2306], ["S", "18h", 0.1647, 0.8353, 0.102]], "relaxed_in": "r²SCAN", "starting_structure": "a calculated one from the Alexandria database"}, "ground_state": {"method": "r²SCAN", "program": "dft", "energy_above_hull_meV_per_atom": 54}, "notes_on_the_results": {"notes": ["By their coarse meshes of k-points, the list's energies can be several meV off.", "The magnetic order is undecided, since the lowest states are too close to rank with confidence. One of them has a net moment of 2.0 μB per formula unit, and the values are for another. Spins are parallel out to 7.25 Å, and opposed in all of the Tc–Tc pairs at 7.54 Å and in all at 10.46 Å. The spins form alternating (001) layers, 6.3 Å apart. With its spins parallel, the net moment is 2.00 μB per formula unit, which counts the spin outside the spheres too.", "This is the lowest state found from eight collinear starts. The list's distances and energies, per Tc, are from rougher runs with fewer k-points, on the structure relaxed from parallel spins. With the full k-points, and relaxed only where that promised a gain, this state lies 2.4 meV per Tc below parallel spins. Relaxing this order promised next to no gain, so its structure is the one to which the parallel start relaxed. The list leaves out further states, from +51 up.", "The Tc ions lie on a symmetry axis and, by a rough count from the net moment, may have their d level partly filled. Uniform strains that split it led to no clearly lower state, but no run started from a Jahn–Teller distortion that alternates from ion to ion. So r²SCAN could have missed a gap that needs such a distortion, or an order of the orbitals or charges.", "The ground state's Fermi level lies about 0.4 eV above a gap of about 0.5 eV, with 2 electrons between them for every 32 atoms."]}}